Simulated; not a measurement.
{"material": "amorphous Nb₀.₈Ta₀.₂O₂.₁₄N₀.₂₄ on Si", "family": "amorphous insulators on silicon, germanium and other cubic channels", "design": {"channel": "Si", "host": "Nb", "guest": "Ta", "share": 0.2, "nitrogen": 0.1}, "what": "one cell of amorphous Nb₀.₈Ta₀.₂O₂.₁₄N₀.₂₄", "formula": "Nb24Ta6N8O63", "method": "Quenched from the melt with the learned potential PET-MAD, which also gave the vibrations, and relaxed with its cell in r²SCAN (our DFT code). The gap with vibrations is from one snapshot, so its difference from the gap at rest is noisy. A gap is at Γ. It passes over one filled level for every 20 anions, and up to as many empty ones that are spread over fewer than ten atoms. The optical permittivity is from r²SCAN in VASP.", "check_against_measurements": {"summary": "This method failed its check, against internal photoemission from one group on 12 channels and photoemission from seven groups on silicon. Between channels, a change in the insulator's conduction edge over the channel's valence edge was 0.68 eV off (root mean square), where 0.5 was allowed and predicting no change gives 0.70. A change of insulator was 0.69 eV off for electrons, against 0.64, and 0.87 for holes, against 0.92. Without silica, both were about twice as far off as predicting no change. Against internal photoemission, the conduction edges of insulators other than silica lay 0.5 eV too low on silicon, on average, and 0.5 eV too high on germanium. Barriers for holes were 0.7 eV too high on average, and Al₂O₃'s and HfO₂'s on silicon 0.9 to 2.3 eV too high. Nine of the alloy channels weren't compared, SiGe among them. The channel's gap, which the barrier for electrons subtracts, is unchecked, as are the density, the permittivity and the bonds.", "properties": {}}, "caveats": ["By our own rule, a cell is partly crystallised if its cations' strongest Bragg peak is over half a perfect crystal's. Glassy ones have 0.15 to 0.4 of it, and some lie between.", "The hybrid's gaps of these glasses can miss those of real films by about 2 eV either way. Silica's is 9.9 eV against a measured 8.9 (Afanas'ev and Stesmans, 2000)."], "quench_ps": 13.8, "partly_crystallised": false, "gap_ev": {"r2scan": 3.027, "hse06": 3.894, "dielectric_dependent_pbe0": 4.602, "dielectric_dependent_pbe0_with_vibrations": 4.335}, "cations": {"Nb": {"anions_around": 5.333, "median_bond_angstrom": 1.941}, "Ta": {"anions_around": 5.167, "median_bond_angstrom": 1.948}}, "largest_force_left_ev_angstrom": 0.047, "structure_from_learned_potential": {"lattice_angstrom": [[12.041, 0.0, 0.0], [0.0, 12.041, 0.0], [0.0, 0.0, 12.041]], "sites_fractional": [["O", 0.1719, 0.4116, 0.6832], ["Nb", 0.1826, 0.197, 0.0975], ["Nb", 0.5064, 0.0422, 0.3208], ["Nb", 0.6861, 0.5503, 0.3095], ["O", 0.8095, 0.355, 0.9519], ["O", 0.3368, 0.9422, 0.024], ["O", 0.0916, 0.6606, 0.7731], ["Nb", 0.0205, 0.7788, 0.7022], ["Nb", 0.6042, 0.8092, 0.7666], ["O", 0.6277, 0.4098, 0.3668], ["O", 0.9475, 0.2733, 0.8298], ["O", 0.7704, 0.3213, 0.6993], ["Nb", 0.4811, 0.002, 0.5644], ["Ta", 0.1767, 0.6751, 0.2549], ["O", 0.124, 0.8803, 0.8008], ["O", 0.4725, 0.1049, 0.7031], ["O", 0.9322, 0.2646, 0.3302], ["O", 0.3499, 0.0596, 0.3104], ["Nb", 0.2482, 0.4283, 0.2884], ["N", 0.4743, 0.9456, 0.1822], ["Ta", 0.7428, 0.2638, 0.8445], ["Nb", 0.3314, 0.1514, 0.7353], ["O", 0.6703, 0.6248, 0.4471], ["O", 0.3128, 0.2438, 0.6074], ["N", 0.1621, 0.0309, 0.0906], ["O", 0.633, 0.8602, 0.0633], ["O", 0.7137, 0.8749, 0.8467], ["O", 0.092, 0.4482, 0.9288], ["O", 0.4631, 0.919, 0.4374], ["Nb", 0.2426, 0.9006, 0.6893], ["N", 0.5348, 0.092, 0.986], ["O", 0.4875, 0.7358, 0.2299], ["Ta", 0.8692, 0.3574, 0.2118], ["O", 0.5127, 0.3261, 0.0864], ["O", 0.9309, 0.852, 0.2115], ["O", 0.2865, 0.5659, 0.8238], ["O", 0.939, 0.6993, 0.5972], ["Nb", 0.0349, 0.1425, 0.8155], ["O", 0.7092, 0.722, 0.6663], ["O", 0.5728, 0.9036, 0.6479], ["N", 0.5695, 0.5142, 0.1948], ["O", 0.8442, 0.9506, 0.0245], ["Nb", 0.4749, 0.2321, 0.9706], ["O", 0.9364, 0.062, 0.7344], ["O", 0.2677, 0.7796, 0.9234], ["O", 0.5439, 0.1078, 0.4763], ["Nb", 0.7863, 0.6732, 0.5462], ["O", 0.704, 0.703, 0.2419], ["O", 0.1416, 0.5315, 0.335], ["Nb", 0.9706, 0.3528, 0.9853], ["O", 0.8262, 0.5171, 0.5596], ["N", 0.7671, 0.1112, 0.8635], ["Ta", 0.55, 0.3413, 0.2461], ["O", 0.1226, 0.8494, 0.5984], ["O", 0.9916, 0.9853, 0.4038], ["O", 0.1016, 0.6548, 0.1353], ["O", 0.4356, 0.6379, 0.9989], ["O", 0.9261, 0.4567, 0.0957], ["O", 0.8266, 0.7871, 0.4386], ["Nb", 0.9848, 0.9655, 0.0933], ["O", 0.0702, 0.7448, 0.3658], ["O", 0.1491, 0.1638, 0.2627], ["O", 0.8298, 0.4931, 0.2945], ["O", 0.3178, 0.0073, 0.5984], ["O", 0.5539, 0.1825, 0.2675], ["Nb", 0.0259, 0.1378, 0.3457], ["Nb", 0.2993, 0.9609, 0.1909], ["Nb", 0.1832, 0.9188, 0.9516], ["O", 0.0778, 0.8426, 0.0306], ["N", 0.2504, 0.8287, 0.236], ["Nb", 0.9535, 0.8409, 0.3602], ["O", 0.5196, 0.6741, 0.7846], ["O", 0.9992, 0.3333, 0.5751], ["Nb", 0.8504, 0.9796, 0.8664], ["O", 0.9693, 0.4891, 0.7514], ["Nb", 0.617, 0.8308, 0.2143], ["O", 0.6498, 0.9494, 0.3073], ["O", 0.4884, 0.8553, 0.8794], ["Nb", 0.4497, 0.6071, 0.1549], ["O", 0.9085, 0.8467, 0.7768], ["O", 0.9593, 0.2571, 0.108], ["Nb", 0.3768, 0.6893, 0.8606], ["N", 0.3139, 0.5685, 0.2227], ["O", 0.1016, 0.1686, 0.4842], ["O", 0.5911, 0.2869, 0.87], ["O", 0.9632, 0.067, 0.2073], ["O", 0.7275, 0.3175, 0.1892], ["O", 0.3608, 0.2463, 0.8526], ["Ta", 0.1367, 0.5104, 0.7953], ["O", 0.1103, 0.2348, 0.9636], ["O", 0.3339, 0.7852, 0.7118], ["O", 0.4036, 0.365, 0.2929], ["Nb", 0.1681, 0.2893, 0.5629], ["Ta", 0.5003, 0.9448, 0.0154], ["Nb", 0.8932, 0.4092, 0.6492], ["N", 0.0145, 0.0265, 0.9296], ["O", 0.1855, 0.3523, 0.1721], ["O", 0.2751, 0.0139, 0.8144], ["O", 0.1538, 0.171, 0.7165], ["O", 0.2186, 0.3596, 0.4384], ["O", 0.3292, 0.1942, 0.0667]]}, "structure_after_r2scan": {"lattice_angstrom": [[11.673, 0.108, 0.103], [0.108, 11.962, -0.12], [0.103, -0.12, 12.289]], "sites_fractional": [["O", 0.1756, 0.4128, 0.6807], ["Nb", 0.1676, 0.1989, 0.0941], ["Nb", 0.508, 0.0359, 0.328], ["Nb", 0.6879, 0.5468, 0.3121], ["O", 0.8063, 0.3425, 0.9601], ["O", 0.3285, 0.9448, 0.0297], ["O", 0.096, 0.6593, 0.7553], ["Nb", 0.0252, 0.7812, 0.6881], ["Nb", 0.6051, 0.8071, 0.7742], ["O", 0.629, 0.408, 0.3664], ["O", 0.9445, 0.2697, 0.8271], ["O", 0.7633, 0.3309, 0.7036], ["Nb", 0.4984, 0.0055, 0.5693], ["Ta", 0.1682, 0.6796, 0.2514], ["O", 0.1276, 0.8763, 0.7978], ["O", 0.4864, 0.1131, 0.7058], ["O", 0.952, 0.2672, 0.3279], ["O", 0.3498, 0.0512, 0.3307], ["Nb", 0.2413, 0.4299, 0.2965], ["N", 0.4708, 0.9537, 0.1848], ["Ta", 0.7415, 0.2643, 0.8422], ["Nb", 0.3383, 0.1553, 0.7357], ["O", 0.665, 0.6255, 0.4454], ["O", 0.324, 0.2465, 0.607], ["N", 0.1482, 0.0345, 0.0803], ["O", 0.6294, 0.8516, 0.0628], ["O", 0.7185, 0.8633, 0.8544], ["O", 0.0859, 0.4524, 0.9233], ["O", 0.4796, 0.9169, 0.4464], ["Nb", 0.2535, 0.9013, 0.6934], ["N", 0.5321, 0.0893, 0.9841], ["O", 0.4846, 0.738, 0.2317], ["Ta", 0.8809, 0.357, 0.2135], ["O", 0.5157, 0.3201, 0.0924], ["O", 0.9104, 0.8613, 0.2071], ["O", 0.2903, 0.5618, 0.8271], ["O", 0.944, 0.7041, 0.5827], ["Nb", 0.0408, 0.1397, 0.8104], ["O", 0.7099, 0.7173, 0.666], ["O", 0.5837, 0.9067, 0.6605], ["N", 0.5717, 0.5119, 0.1982], ["O", 0.831, 0.9675, 0.019], ["Nb", 0.4713, 0.2312, 0.9748], ["O", 0.942, 0.0614, 0.7295], ["O", 0.2658, 0.7773, 0.926], ["O", 0.5557, 0.1098, 0.4797], ["Nb", 0.7843, 0.6738, 0.5425], ["O", 0.7094, 0.6974, 0.2402], ["O", 0.1314, 0.541, 0.3342], ["Nb", 0.972, 0.3515, 0.9803], ["O", 0.8285, 0.5173, 0.5537], ["N", 0.7586, 0.108, 0.846], ["Ta", 0.5516, 0.3352, 0.2478], ["O", 0.1362, 0.8523, 0.5965], ["O", 0.9774, 0.9918, 0.4038], ["O", 0.0922, 0.6578, 0.1354], ["O", 0.4363, 0.6319, 0.0035], ["O", 0.9252, 0.4532, 0.094], ["O", 0.8129, 0.7926, 0.4386], ["Nb", 0.9707, 0.9726, 0.0906], ["O", 0.0563, 0.7547, 0.3591], ["O", 0.1651, 0.1276, 0.2568], ["O", 0.8398, 0.4916, 0.2979], ["O", 0.3314, 0.0092, 0.6053], ["O", 0.5526, 0.1799, 0.2755], ["Nb", 0.0341, 0.1312, 0.3438], ["Nb", 0.2858, 0.976, 0.1968], ["Nb", 0.1743, 0.9157, 0.9521], ["O", 0.0642, 0.8427, 0.0289], ["N", 0.2357, 0.8416, 0.2318], ["Nb", 0.9337, 0.8495, 0.3528], ["O", 0.5288, 0.6659, 0.7926], ["O", 0.0014, 0.3252, 0.58], ["Nb", 0.8495, 0.9801, 0.8595], ["O", 0.9638, 0.4896, 0.749], ["Nb", 0.6214, 0.8253, 0.2108], ["O", 0.6575, 0.9436, 0.3024], ["O", 0.4857, 0.8495, 0.8872], ["Nb", 0.4502, 0.6068, 0.1574], ["O", 0.9072, 0.8523, 0.7604], ["O", 0.9796, 0.2572, 0.1067], ["Nb", 0.3827, 0.684, 0.8678], ["N", 0.3094, 0.5693, 0.2238], ["O", 0.1168, 0.1663, 0.475], ["O", 0.5866, 0.2887, 0.8749], ["O", 0.9549, 0.0719, 0.2088], ["O", 0.7373, 0.3121, 0.1954], ["O", 0.3568, 0.2475, 0.8564], ["Ta", 0.1376, 0.5114, 0.7912], ["O", 0.1136, 0.2362, 0.9529], ["O", 0.3468, 0.7846, 0.719], ["O", 0.4008, 0.3676, 0.2941], ["Nb", 0.1747, 0.2861, 0.562], ["Ta", 0.4945, 0.9441, 0.0221], ["Nb", 0.8899, 0.4104, 0.6466], ["N", 0.0106, 0.0264, 0.9248], ["O", 0.1734, 0.3418, 0.1922], ["O", 0.2732, 0.0203, 0.8136], ["O", 0.1576, 0.1737, 0.7062], ["O", 0.2185, 0.3699, 0.4437], ["O", 0.3203, 0.1987, 0.0668]]}, "run_times": ["r²SCAN and HSE06 on the channel's crystal in our DFT code (8 atoms): 26 s on 16 vCPUs (Intel Xeon).", "melt, quench and vibrations of the glass with PET-MAD, 6 runs (101 atoms): 965 to 2,262 s each on 4 vCPUs (AMD EPYC, Intel Xeon).", "r²SCAN relaxation of the glass in our DFT code, 6 runs (101 atoms): 347 to 803 s each on 16 vCPUs (AMD EPYC, Intel Xeon).", "levels of the glass in our DFT code, once with HSE06 and twice with dielectric-dependent PBE0, 6 runs (101 atoms): 312 to 714 s each on 16 vCPUs (AMD EPYC, Intel Xeon).", "melt and quench of the insulator on the channel with PET-MAD, 10 runs (218 atoms): 472 to 1,158 s each on 16 vCPUs (AMD EPYC, Intel Xeon).", "r²SCAN relaxation of the stack in our DFT code, 10 runs (218 atoms): 178 to 556 s each on 16 vCPUs (AMD EPYC, Intel Xeon)."]}